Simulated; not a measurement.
{"formula": "Sr3Mg9Ag2", "space_group": "Immm", "property": "electric field gradients and quadrupole couplings", "method": {"name": "r²SCAN", "program": "dft", "known_error": "In our tests on 74 crystals, 83 quadrupole couplings of various elements lay typically 10% from the measured ones, and within 25% four times in five, though small ones can be far off."}, "notes": ["The gradients are for atoms at rest. Vzz is the tensor's principal value of largest size. A coupling is the size of eQVzz/h, for the isotope's tabulated quadrupole moment Q (Stone, IAEA, INDC(NDS)-0833, 2021). A site's number counts its element's sites in the structure's order."], "caution": "Some of these results are doubtful; see the notes after them.", "structure": {"cell": {"a": 4.995, "b": 11.067, "c": 14.039}, "sites": [["Sr", "2a", 0, 0, 0], ["Sr", "4i", 0, 0, 0.3141], ["Mg", "2d", 0.5, 0, 0.5], ["Mg", "8l", 0, 0.2789, 0.1132], ["Mg", "8l", 0, 0.3524, 0.3292], ["Ag", "4h", 0, 0.2123, 0.5]], "relaxed_in": "r²SCAN", "starting_structure": "a calculated one from the Alexandria database"}, "values": {"sites": {"Sr1": {"Vzz_1e21_V_per_m2": 2.99, "asymmetry": 0.12, "isotope": "87Sr", "quadrupole_coupling_size_MHz": 22.1, "highest_NQR_line_MHz": 3.67}, "Sr2": {"Vzz_1e21_V_per_m2": -1.35, "asymmetry": 0.46, "isotope": "87Sr", "quadrupole_coupling_size_MHz": 9.97, "highest_NQR_line_MHz": 1.63}, "Mg1": {"Vzz_1e21_V_per_m2": 0.68, "asymmetry": 0.64, "Vzz_axis": "along a", "isotope": "25Mg", "quadrupole_coupling_size_MHz": 3.25, "highest_NQR_line_MHz": 0.913}, "Mg2": {"Vzz_1e21_V_per_m2": 0.85, "asymmetry": 0.97, "isotope": "25Mg", "quadrupole_coupling_size_MHz": 4.1, "highest_NQR_line_MHz": 1.09}, "Mg3": {"Vzz_1e21_V_per_m2": -0.65, "asymmetry": 0.58, "Vzz_axis": "at 20° to its shortest bond (to Ag)", "isotope": "25Mg", "quadrupole_coupling_size_MHz": 3.15, "highest_NQR_line_MHz": 0.894}, "Ag": {"Vzz_1e21_V_per_m2": -4.69, "asymmetry": 0.82}}}, "ground_state": {"method": "r²SCAN", "program": "dft", "energy_above_hull_meV_per_atom": 92, "magnetic_order": "none"}, "notes_on_the_results": {"notes": ["At Mg1, a coarser mesh of k-points changes the gradient by 5%.", "At Sr1, Sr2 and Ag, a coarser mesh of k-points may change the gradient by up to a quarter, or by 0.04 × 10²¹ V/m² where it is small.", "Where the asymmetry is near 1, Vzz's sign and axis say little."]}, "run_times": {"this_property": ["r²SCAN single point with electric field gradients, 2 runs (14 atoms): 9 s (288 k-points) and 20 s (640 k-points) on 16 vCPUs (AMD EPYC)."]}}